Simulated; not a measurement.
{"formula": "Sc2Cr4Si5", "space_group": "Ibam", "property": "surface energy and work function", "of": {"face": "(1 1 0)", "terminations": ["Cr, with Sc at 0.47 Å beneath it as cut", "Sc, with 4 Si at 0.15 Å beneath it as cut"]}, "method": {"name": "r²SCAN on a slab", "program": "dft", "known_error": "In our r²SCAN tests on four faces of Fe and Ni, work functions were 0.25 to 1.0 eV too low, and Fe's mean surface energy matched measurement; other magnets' are untested."}, "notes": ["The slab was started in the crystal's magnetic order, and no other was tried at the face.", "The surface stress is rough: in our test on one face of a metal, it went from 0.8 to 1.9 N/m with the mesh and the thickness.", "The moments are sizes, for each element's outermost atoms, however deep those lie. Each is within a sphere whose radius is about 0.4 of its atom's shortest bond, so a change in that bond at the face changes the value by that alone.", "The cut breaks 20.4 Cr–Si (2.42 to 2.59 Å), 20.4 Sc–Cr (2.96 to 3.25 Å), 11.4 Sc–Si (2.62 to 2.76 Å) and 4.5 Sc–Sc (3.07 Å) bonds per nm², for the two new faces together.", "The slab's two sides differ, so its energy and stress are their means, and any pair of numbers is in the order of the terminations.", "The slab is bare and stoichiometric. A learned potential (PET-OMat) chose its cut and starting positions, from which r²SCAN relaxed it, with its middle held. A reconstruction may have been missed, and no other thickness was tried.", "The remaining notes are on the crystal's structure and ground state.", "r²SCAN puts the magnetic metals Cr, Fe and Co too low in energy beside many of their compounds, so one that has been made can seem unstable, most of all where that element is among its competing phases.", "r²SCAN can give a metal moments that are too large, or that the real one lacks, and can choose the wrong order."], "caution": "The crystal's structure or ground state is in some doubt; see the notes after the results.", "values": {"mean_surface_energy_J_per_m2": 1.92, "work_function_eV": [3.55, 3.49], "mean_tensile_surface_stress_averaged_over_directions_N_per_m": 0.2, "outer_atoms_move_out_from_slab_middle_A": [{"Cr": 0.03}, {"Sc": 0.04}], "moment_within_spheres_of_topmost_atoms_μB": [{"Cr": 3.27}, {"Cr": 1.33}], "their_moment_within_spheres_in_the_crystal_μB": [{"Cr": 1.39}, {"Cr": 1.39}]}, "structure": {"cell": {"a": 7.591, "b": 16.163, "c": 4.931}, "sites": [["Sc", "8j", 0.12, 0.1417, 0], ["Cr", "8g", 0, 0.309, 0.25], ["Cr", "8j", 0.2448, 0.4382, 0], ["Si", "4a", 0, 0, 0.25], ["Si", "8j", 0.0773, 0.5632, 0], ["Si", "8j", 0.2043, 0.7905, 0]], "relaxed_in": "r²SCAN", "starting_structure": "a calculated one from the Materials Project", "slab": {"atoms": 44, "thickness_A": 13.7, "surface_cell": {"a": 4.93, "b": 9.26, "gamma": 74.6}}}, "ground_state": {"method": "r²SCAN", "program": "dft", "energy_above_hull_meV_per_atom": 3, "magnetic_order": "antiferromagnetic"}, "notes_on_the_results": {"notes": ["The remaining notes are on the crystal's structure and ground state.", "In its magnetic order, a distortion shifts atoms by up to 0.01 Å, which is averaged out in the structure that is given."]}, "run_times": {"this_property": ["The learned potential PET-OMat, first guess at the structure, which DFT may not use (22 atoms): 8 s on 4 vCPUs (AMD EPYC).", "The learned potential PET-OMat, screening and relaxations of candidate slabs, 5 runs: from 40 s (at most 96 atoms, 1 face) to 3.7 min (at most 96 atoms, 12 faces) on 16 vCPUs, summing to 9.8 min.", "r²SCAN relaxation in a fixed cell, 4 runs (spin-polarised, cell with vacuum): from 3.3 min (44 atoms, 32 k-points, 7 steps) to 25 min (88 atoms, 24 k-points, 7 steps) on 16 vCPUs, summing to 37 min.", "r²SCAN single point, 8 runs (spin-polarised): from 2.3 min (22 atoms, 576 k-points) to 28 min (44 atoms, 440 k-points) on 16 vCPUs (Intel Xeon), summing to 81 min.", "Together these used 34 vCPU-hours.", "These runs were for 4 cuts of its faces together."]}}